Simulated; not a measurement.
{"formula": "Cu2InAlTe4", "space_group": "I-4", "property": "point defect", "of": {"defect": "Sn on In's site"}, "method": {"name": "r²SCAN+rVV10 supercell at one k-point, searched from several starting structures in PBEsol, corrected for its size, and set against HSE06's band edges", "program": "VASP 6.6.1, with our DFT code for the band edges and the permittivity, and pydefect 0.10.1 for the correction", "known_error": "Twenty donors' levels were 0.15 eV from measured ones on average, but the seven deeper than 0.1 eV were 0.4 off and the worst 1.4; formation energies were 0.5 eV off for Schottky and Frenkel pairs, nearly all in halides, and a like calculation of neutral oxygen vacancies was 0.8 eV off."}, "notes": ["Charges from +1 to −1 were calculated, in a supercell of 48 atoms whose images lie 11.4 Å apart. There, at one mean-value k-point, away from Γ, VASP relaxed nine defect structures with PBEsol, and then, with r²SCAN+rVV10, the best at each charge that the defect held. A relaxation stops, often at its first step in the second functional, once it is predicted to gain under 4 meV more in the first or 8 meV in the second, and that gain is counted. One that runs out of steps may have up to 50 meV left. The size correction (after Kumagai and Oba) uses a static permittivity of 11.6 to 11.9 by axis.", "Only the nearest neighbours are listed, so longer bonds may be left out.", "The remaining notes are on the crystal's structure and ground state.", "r²SCAN+rVV10 puts Cu's and Ag's filled d levels too high, so such a compound's gap is typically 0.6 to 1.1 eV too narrow, and can close.", "With spin–orbit coupling a gap in r²SCAN+rVV10 is usually too narrow, so it needn't be nearer the real one than the gap without."], "caution": "Some of these results are doubtful; see the notes after them.", "values": {"host_band_gap_eV": 1.55, "stable_charges": [1, 0, -1], "transition_levels": [{"charges": "+1/0", "above_valence_band_eV": 0.8, "below_conduction_band_eV": 0.75}, {"charges": "0/-1", "above_valence_band_eV": 1.17, "below_conduction_band_eV": 0.38}], "formation_energy_with_fermi_level_at_valence_band_top_eV": {"+1": -0.04, "0": 0.77, "-1": 1.93}, "formation_energy_with_fermi_level_in_mid_gap_eV": 0.74, "growth_for_these_energies": {"favours_the_defect": "most", "chemical_potentials_from_elements_at_0_K_eV": {"Sn": -0.35, "In": -0.89}, "in_equilibrium_with": ["solid CuAlTe₂ from the Materials Project", "solid SnTe from the Materials Project", "solid Cu₅Sn₂Te₇ from the Materials Project"]}, "unpaired_electrons": {"+1": 0, "0": 1, "-1": 0}, "capture_of_a_carrier": {"charge_before": 0, "captures": "hole", "zero_phonon_line_eV": 0.8, "relaxation_energy_eV": 0.15, "mean_phonon_energy_meV": 20, "huang_rhys_factor": 7.7, "classical_barrier_to_nonradiative_capture_eV": 0.7, "emission_peak_if_radiative_eV": 0.65, "emission_width_at_300_K_eV": 0.21}}, "structure": {"cell": {"a": 6.106, "c": 12.182}, "sites": [["Cu", "2a", 0, 0, 0], ["Cu", "2c", 0, 0.5, 0.25], ["In", "2b", 0, 0, 0.5], ["Al", "2d", 0, 0.5, 0.75], ["Te", "8g", 0.2286, 0.2372, 0.1303]], "relaxed_in": "r²SCAN+rVV10", "starting_structure": "a calculated one, made by putting other elements into a structure from the Materials Project or the Crystallography Open Database and relaxing it with the learned potential PET-OMat"}, "ground_state": {"method": "r²SCAN+rVV10", "program": "our DFT code", "energy_above_hull_meV_per_atom": 2, "magnetic_order": "none"}, "notes_on_the_results": {"notes": ["Aligned by the mean electrostatic potential, HSE06's valence-band top lies 0.43 eV below r²SCAN+rVV10's, and its conduction-band bottom 0.13 eV above r²SCAN+rVV10's, whose gap is 0.99 eV with the supercell's settings. These values leave out spin–orbit coupling, which narrows the ground state's gap by 0.18 eV. Unless it is said below, a deep level stays put while those edges move, so its depth changes by that edge's shift.", "At a charge of +1, it has 4 Te at 2.81 Å, where In had 4 Te at 2.80 Å. At a charge of 0, with one unpaired electron and 73% of the atoms' spin on one Sn and four Te, it has 4 Te at 2.90 Å, where In had 4 Te at 2.80 Å. At a charge of −1, it has 4 Te at 3.01 Å, where In had 4 Te at 2.80 Å, and lies 0.3 Å off the site.", "These energies put the crystal 2 meV per atom above its competing phases of other formulas, which is within the functional's error, so it is taken as level with them, which narrows the chemical potentials' range or fixes them.", "At a charge of 0 the defect can capture a hole from the valence-band top, which frees 0.80 eV. The atoms then move, by 2.7 amu^½ Å in mass-weighted distance, and give 0.15 eV to phonons, so the emission peaks at 0.65 eV. By the forces that set off that motion, the phonons' mean energy is 20 meV, and so the Huang–Rhys factor is 7.7. That makes the band 0.13 eV wide at half its height in the cold, and 0.21 eV at 300 K. The two states' parabolas cross 0.70 eV up, which is the classical barrier to capture without light. Any error in HSE06's gap passes into these energies. Stiff modes rule the phonons' mean energy, so the Huang–Rhys factor is a lower bound. In our tests in GaN, this method's emission peaks were 0.15 to 0.9 eV too low.", "Not every starting structure settled in the search for a distortion that traps an electron at a charge of +1, so a lower state at a charge of 0 may have been missed.", "These further numbers aren't settled. At a charge of 0 the search for a trapped electron found one that is bound by 0.81 eV, but only 19% of it lies on its leading atom. The distortion that traps the electron costs 0.18 eV, so that its light would peak at 0.57 eV.", "With the Fermi level less than 0.04 eV above the valence-band top its energy is below zero, so it would form until it had pushed the Fermi level back."]}, "run_times": {"this_property": ["Our DFT code, r²SCAN single point, 2 runs (8 atoms): 8 s (4×4×4 k-mesh) and 15 s (200 k-points) on 4 vCPUs (AMD EPYC).", "Our DFT code, r²SCAN single point with band energies, 3 runs (8 atoms): from 12 s (4×4×4 k-mesh, bands at 23 k-points) to 22 s (4×4×4 k-mesh, bands at 62 k-points) on 4 vCPUs (AMD EPYC), summing to 46 s.", "Our DFT code, HSE06 single point with band energies (8 atoms, 75 k-points, bands at 2 k-points): 67 s on 16 vCPUs (AMD EPYC).", "Our DFT code, r²SCAN DFPT Γ-point phonons, permittivity and Born charges with their ground state (8 atoms, 5×5×5 k-mesh, 7×7×7 k-mesh for the density and further k-points of its own for the field's response): 89 s on 16 vCPUs (AMD EPYC).", "pydefect, finite-size charge corrections, 13 runs: 2 to 3 s each on 4 vCPUs, summing to 27 s.", "Its runs, timed or not, include those on the perfect crystal, and any on an element, but not those behind its hull of competing phases."]}}